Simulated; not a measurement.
{"formula": "Ba9Ge4O", "space_group": "I4/m", "property": "band gap", "method": {"name": "HSE06, without phonons or spin–orbit coupling, but for the values that name the coupling", "program": "dft"}, "notes": ["HSE06's band edges were sought on its k-mesh, at points where the ground state's bands lie at or near their edges, and where its own levels pointed to a narrower gap. So a place that symmetry doesn't fix is usually taken from those bands, and is only rough.", "Coordinates of k are in the reciprocal axes of the conventional cell."], "values": {"band_gap_eV": 0.43, "gap_type": "indirect", "valence_top_at": "near k = (0, 0, 0.42)", "conduction_bottom_at": "Γ", "least_direct_gap_eV": 0.56, "least_direct_gap_at": "near k = (0.02, 0.97, 0.15)", "band_gap_with_spin_orbit_eV": 0.44}, "structure": {"cell": {"a": 13.49, "c": 5.592}, "sites": [["Ba", "2a", 0, 0, 0], ["Ba", "8h", 0.1203, 0.3544, 0], ["Ba", "8h", 0.329, 0.6071, 0], ["Ge", "8h", 0.0993, 0.7558, 0], ["O", "2b", 0, 0, 0.5]], "relaxed_in": "r²SCAN", "starting_structure": "a calculated one, made by putting other elements into a structure from the Materials Project or the Crystallography Open Database and relaxing it with the learned potential PET-OMat"}, "ground_state": {"method": "r²SCAN", "program": "dft", "energy_above_hull_meV_per_atom": 31, "band_gap_eV": 0.31, "magnetic_order": "none"}, "notes_on_the_results": {"notes": ["The gap with spin–orbit coupling is HSE06's, plus the 0.01 eV that the coupling adds to the gap in r²SCAN on this structure."], "on_the_method": {"known_error": "In our tests on 27 semiconductors to which it gave under 1 eV, HSE06 missed the measured gap by 0.2 eV on average."}}, "run_times": {"this_property": ["HSE06 single point with band energies (14 atoms, 45 k-points, bands at 6 k-points): 5.7 min on 16 vCPUs (Intel Xeon).", "r²SCAN+SOC single point with band energies (14 atoms, 45 k-points, with a search for the band edges): 7.8 min on 16 vCPUs (AMD EPYC).", "Together these used 3.6 vCPU-hours.", "Of these, the runs added for a study of the band edges with spin–orbit coupling used 2.1 vCPU-hours."]}}